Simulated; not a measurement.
{"formula": "InGa3P4", "space_group": "P-43m", "property": "point defect", "of": {"defect": "P vacancy"}, "method": {"name": "r²SCAN supercell at one k-point, searched from several starting structures in PBEsol, corrected for its size, and set against HSE06's band edges", "program": "VASP 6.6.1, with our DFT code for the band edges and the permittivity, and pydefect 0.10.1 for the correction", "known_error": "Seven anion vacancies' levels were 0.6 eV from measured ones on average; formation energies were 0.5 eV off for Schottky and Frenkel pairs, nearly all in halides, and a like calculation of neutral oxygen vacancies was 0.8 eV off."}, "notes": ["The remaining notes are on the crystal's structure and ground state.", "The gap in r²SCAN is typically 20 to 30% too narrow, by our tests."], "caution": "Some of these results are doubtful; see the notes after them.", "structure": {"cell": {"a": 5.566}, "sites": [["In", "1a", 0, 0, 0], ["Ga", "3c", 0, 0.5, 0.5], ["P", "4e", 0.2602, 0.2602, 0.2602]], "relaxed_in": "r²SCAN", "starting_structure": "an ordered model of a disordered alloy, made by putting other elements into a structure from the Materials Project or the Crystallography Open Database and relaxing it with the learned potential PET-OMat"}, "values": {"host_band_gap_eV": 2.04, "stable_charges": [3, 1, 0, -1, -2, -3], "transition_levels": [{"charges": "+3/+1", "above_valence_band_eV": 0.03, "below_conduction_band_eV": 2.01}, {"charges": "+1/0", "above_valence_band_eV": 1.0, "below_conduction_band_eV": 1.04}, {"charges": "0/-1", "above_valence_band_eV": 1.22, "below_conduction_band_eV": 0.82}, {"charges": "-1/-2", "above_valence_band_eV": 1.58, "below_conduction_band_eV": 0.47}, {"charges": "-2/-3", "above_valence_band_eV": 1.69, "below_conduction_band_eV": 0.35}], "formation_energy_with_fermi_level_at_valence_band_top_eV": {"+3": 1.51, "+2": 1.66, "+1": 1.58, "0": 2.58, "-1": 3.8, "-2": 5.38, "-3": 7.07}, "formation_energy_with_fermi_level_in_mid_gap_eV": 2.58, "growth_for_these_energies": {"favours_the_defect": "most", "chemical_potentials_from_elements_at_0_K_eV": {"P": -0.76}, "in_equilibrium_with": ["the phases into which the crystal would decompose, in its place", "elemental In", "solid GaP from the Materials Project"]}, "opposite_growth": {"chemical_potentials_from_elements_at_0_K_eV": {"P": 0.0}, "in_equilibrium_with": ["the phases into which the crystal would decompose, in its place", "elemental P"], "adds_to_formation_energy_eV": 0.76}, "unpaired_electrons": {"+3": 0, "+1": 0, "0": 1, "-1": 0, "-2": 1, "-3": 0}, "capture_of_a_carrier": {"charge_before": 1, "captures": "electron", "zero_phonon_line_eV": 1.04, "relaxation_energy_eV": 0.43, "mean_phonon_energy_meV": 15, "huang_rhys_factor": 28.2, "classical_barrier_to_nonradiative_capture_eV": 0.21, "emission_peak_if_radiative_eV": 0.61, "emission_width_at_300_K_eV": 0.36}}, "ground_state": {"method": "r²SCAN", "program": "our DFT code", "energy_above_hull_meV_per_atom": 25, "magnetic_order": "none"}, "repeats": [{"of": "the study of a defect", "report": ["With r²SCAN, our DFT code recomputed the charge states that are stable or nearly so, on VASP's structures, with its own PAW files and elemental energies. The conditions of growth, the permittivity and HSE06's shift of the band edges weren't recomputed. Our DFT code's orbitals weren't examined, so VASP's runs decide which states count, and which of them move with a band edge. VASP's values are in brackets. Counting from the valence-band top, it has (+3/+1) at 0.02 eV (0.03 eV); (+1/0) at 1.00 eV (1.00 eV); (0/−1) at 1.21 eV (1.22 eV); (−1/−2) at 1.58 eV (1.58 eV); (−2/−3) at 1.70 eV (1.69 eV). The defect's formation energy in mid-gap is 2.59 eV (2.58 eV), and its emission peaks at 0.61 eV (0.61 eV). The band is 0.36 eV wide (0.36 eV) at 300 K, but that keeps the phonons' energy from VASP's forces. The light is that of the transition that was picked from VASP's levels, and its relaxation is 0.43 eV (0.43 eV)."], "run_times": {"this_calculation": ["Our DFT code, r²SCAN single point, 9 runs (1 k-point): from 13 s (48 atoms) to 28 s (47 atoms, spin-polarised) on 4 vCPUs (AMD EPYC), summing to 2.8 min.", "pydefect, finite-size charge corrections, 7 runs: 2 to 3 s each on 4 vCPUs (Intel Xeon), summing to 15 s.", "Our DFT code, r²SCAN single point with band energies (8 atoms, 108 k-points, bands at 26 k-points): 8 s on 4 vCPUs (AMD EPYC).", "Together these used 13 vCPU-minutes."]}}], "notes_on_the_results": {"notes": ["Charges from +3 to −3 were calculated, in a supercell of 48 atoms whose images lie 9.6 Å apart. There, at one mean-value k-point, away from Γ, VASP relaxed 20 defect structures with PBEsol, and then, with r²SCAN, the best at each charge that the defect held. A relaxation stops, often at its first step in the second functional, once it is predicted to gain under 4 meV more in the first or 8 meV in the second, and that gain is counted. One that runs out of steps may have up to 50 meV left. The size correction (after Kumagai and Oba) uses a static permittivity of 11.9.", "Aligned by the mean electrostatic potential, HSE06's valence-band top lies 0.25 eV below r²SCAN's, and its conduction-band bottom 0.20 eV above r²SCAN's, whose gap is 1.59 eV with the supercell's settings. Unless it is said below, a deep level stays put while those edges move, so its depth changes by that edge's shift.", "The level (+3/+1) takes more than one electron at once (negative U), and there the charge +2 lies 0.11 eV higher.", "At a charge of +3, its 3 nearest Ga (at first 2.38 Å away) move about 0.55 Å outwards, and its nearest In (at first 2.51 Å away) moves about 0.4 Å outwards. At a charge of +1, its 3 nearest Ga (at first 2.38 Å away) move by up to 0.5 Å outwards and 0.1 Å inwards, and its nearest In (at first 2.51 Å away) moves about 0.6 Å inwards. At a charge of 0, with one unpaired electron and 50% of the atoms' spin on two Ga, its 3 nearest Ga (at first 2.38 Å away) move by up to 0.4 Å outwards and 0.1 Å inwards, and its nearest In (at first 2.51 Å away) moves about 0.8 Å inwards. At a charge of −1, its 3 nearest Ga (at first 2.38 Å away) move about 0.25 Å inwards, and its nearest In (at first 2.51 Å away) moves about 0.6 Å inwards. At a charge of −2, with one unpaired electron and 42% of the atoms' spin on two Ga, one In atom nearby moves 1.2 Å towards the site, and then has 3 Ga at 2.75 to 2.97 Å and 3 P at 2.83 to 2.90 Å.", "These energies put the crystal 25 meV per atom above its competing phases of other formulas, which is within the functional's error, so it is taken as level with them, which narrows the chemical potentials' range or fixes them.", "At a charge of +1 the defect can capture an electron from the conduction-band bottom, which frees 1.04 eV. The atoms then move, by 5.7 amu^½ Å in mass-weighted distance, and give 0.43 eV to phonons, so the emission peaks at 0.61 eV. Of that relaxation, 0.04 eV is the correction for the cell's size, mostly for the ions' polarisation beyond it. The motion and its forces are only those within the cell. By the forces that set off that motion, the phonons' mean energy is 15 meV, and so the Huang–Rhys factor is 28. That makes the band 0.19 eV wide at half its height in the cold, and 0.36 eV at 300 K. The two states' parabolas cross 0.21 eV up, which is the classical barrier to capture without light. Any error in HSE06's gap passes into these energies. Stiff modes rule the phonons' mean energy, so the Huang–Rhys factor is a lower bound. In our tests in GaN, this method's emission peaks were 0.15 to 0.9 eV too low.", "That near the valence-band top, and at so high a charge, (+3/+1) may not lie in the gap at all, given the error of the correction for the cell's size.", "The size correction reaches 1.8 eV, so the energy at a charge of −3 is less sure. The level (+3/+1) lies inside r²SCAN's own valence band, and would leave the gap if it moved with that edge to HSE06's. The charges 0 and −2 are stable by 0.11 eV at most, which is within this method's error, so they may not all be stable. Its structure at a charge of −3 isn't described here, and may differ by bonds that are broken or made. Only the nearest neighbours are listed, so longer bonds may be left out."]}, "run_times": {"this_property": ["Our DFT code, r²SCAN single point (8 atoms, 54 k-points): 6 s on 4 vCPUs (AMD EPYC).", "Our DFT code, HSE06 single point with band energies (8 atoms, 54 k-points, bands at 1 k-point): 13 s on 16 vCPUs (AMD EPYC).", "Our DFT code, r²SCAN single point with band energies (8 atoms, 108 k-points, bands at 4 k-points): 6 s on 4 vCPUs (AMD EPYC).", "Our DFT code, r²SCAN DFPT Γ-point phonons, permittivity and Born charges with their ground state (8 atoms, 5×5×5 k-mesh, 7×7×7 k-mesh for the density and further k-points of its own for the field's response): 20 s on 16 vCPUs (AMD EPYC).", "pydefect, finite-size charge corrections, 24 runs: 2 to 3 s each on 4 vCPUs, summing to 49 s.", "Its runs, timed or not, include those on the perfect crystal, and any on an element, but not those behind its hull of competing phases."]}}